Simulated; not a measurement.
{"material": "amorphous Ga₀.₉Sn₀.₁O₁.₅₅ on GaN", "family": "amorphous insulators on GaN and silicon carbide", "design": {"channel": "GaN", "host": "Ga", "guest": "Sn", "share": 0.1, "nitrogen": 0}, "what": "one cell of amorphous Ga₀.₉Sn₀.₁O₁.₅₅", "formula": "Ga44Sn5O76", "method": "Quenched from the melt with the learned potential PET-MAD, which also gave the vibrations, and relaxed with its cell in r²SCAN (our DFT code). The gap with vibrations is from one snapshot, so its difference from the gap at rest is noisy. A gap is at Γ. It passes over one filled level for every 20 anions, and up to as many empty ones that are spread over fewer than ten atoms. The optical permittivity is from r²SCAN in VASP.", "check_against_measurements": {"summary": "Barriers for holes were compared with 18 photoemission values from three groups, mostly of simple oxides on GaN. A change of insulator within one group's values was 0.63 eV off, against 1.03 eV for predicting no change, but among the metal oxides alone it was hardly better than predicting no change. Barriers for electrons failed the same check (1.6 eV off, no better than no change), and oxynitrides, the interface's own dipole and the other properties are unchecked.", "properties": {"barrier for holes": {"bar": "missed, with an error in a change of 0.63 eV, where 0.5 was allowed and predicting no change gives 1.03", "least_change_taken_as_resolved": "0.65 eV"}}, "failed": {"barrier for electrons": "an error in a change of 1.63 eV, against a bar of 0.50 and 1.60 for predicting no change"}}, "known_limit": "Against 12 measured cases on GaN and SiC, ten of this method's conduction edges were within about 0.8 eV, as often high as low. MgO's was about 3 eV too low, and that of an oxide of Al and Ti 1.5 eV too high. So a change in the barrier for electrons between insulators was no better than predicting none.", "caveats": ["By our own rule, a cell is partly crystallised if its cations' strongest Bragg peak is over half a perfect crystal's. Glassy ones have 0.15 to 0.4 of it, and some lie between.", "The hybrid's gaps of these glasses can miss those of real films by about 2 eV either way. Silica's is 9.9 eV against a measured 8.9 (Afanas'ev and Stesmans, 2000), and MgO's barriers on GaN are 2.3 eV for holes and 0.1 for electrons, against a measured 1.2 and 2.8 (Supardan and colleagues, 2019)."], "quench_ps": 14.4, "partly_crystallised": false, "density_g_cm3": 4.956, "optical_permittivity_zz": 3.421, "gap_ev": {"r2scan": 2.326, "hse06": 3.432, "dielectric_dependent_pbe0": 4.593, "dielectric_dependent_pbe0_with_vibrations": 4.231}, "cations": {"Ga": {"anions_around": 4.364, "median_bond_angstrom": 1.882}, "Sn": {"anions_around": 5.6, "median_bond_angstrom": 2.078}}, "largest_force_left_ev_angstrom": 0.014, "structure_from_learned_potential": {"lattice_angstrom": [[11.771, 0.0, 0.0], [0.0, 11.771, 0.0], [0.0, 0.0, 11.771]], "sites_fractional": [["Ga", 0.5817, 0.7218, 0.2372], ["O", 0.5753, 0.0568, 0.3649], ["O", 0.8045, 0.0506, 0.7611], ["O", 0.403, 0.2285, 0.9328], ["Ga", 0.7617, 0.3883, 0.6527], ["O", 0.3049, 0.0753, 0.4149], ["O", 0.1681, 0.6453, 0.2547], ["Ga", 0.2995, 0.0138, 0.2688], ["O", 0.7817, 0.1877, 0.9676], ["Sn", 0.9976, 0.6778, 0.3251], ["Ga", 0.1558, 0.7825, 0.5392], ["O", 0.2087, 0.8681, 0.9156], ["O", 0.6395, 0.6513, 0.4771], ["Ga", 0.5239, 0.1766, 0.2646], ["O", 0.0579, 0.9642, 0.8013], ["Ga", 0.4057, 0.1801, 0.7586], ["O", 0.632, 0.7031, 0.8516], ["O", 0.8034, 0.5938, 0.9855], ["O", 0.6791, 0.2201, 0.2924], ["O", 0.4366, 0.9889, 0.9898], ["O", 0.6912, 0.6126, 0.2232], ["Ga", 0.3268, 0.9947, 0.55], ["O", 0.1201, 0.4135, 0.1236], ["Sn", 0.3067, 0.7495, 0.292], ["O", 0.4446, 0.4756, 0.5305], ["Ga", 0.8752, 0.9175, 0.1439], ["O", 0.7921, 0.0441, 0.1969], ["O", 0.2299, 0.8829, 0.3603], ["Ga", 0.9111, 0.0427, 0.5021], ["O", 0.2635, 0.6899, 0.4642], ["Ga", 0.9627, 0.0788, 0.7575], ["Ga", 0.3577, 0.2099, 0.4703], ["O", 0.1561, 0.0074, 0.2064], ["Ga", 0.6892, 0.7973, 0.9748], ["Ga", 0.9744, 0.181, 0.323], ["O", 0.5975, 0.9236, 0.7043], ["Ga", 0.4757, 0.6523, 0.8408], ["Ga", 0.5538, 0.5731, 0.5787], ["O", 0.3011, 0.477, 0.3344], ["O", 0.3028, 0.7765, 0.117], ["Ga", 0.0805, 0.9185, 0.3206], ["Ga", 0.4502, 0.437, 0.3732], ["Ga", 0.7058, 0.158, 0.8281], ["O", 0.7596, 0.7847, 0.6354], ["O", 0.9632, 0.4004, 0.9817], ["Ga", 0.7238, 0.6605, 0.731], ["O", 0.3837, 0.1271, 0.1967], ["Ga", 0.737, 0.1979, 0.1245], ["O", 0.9172, 0.4377, 0.6044], ["Ga", 0.9543, 0.4273, 0.4501], ["O", 0.2101, 0.3596, 0.8951], ["O", 0.0111, 0.3336, 0.3386], ["O", 0.8403, 0.6806, 0.399], ["O", 0.2554, 0.1155, 0.782], ["Sn", 0.377, 0.395, 0.9325], ["O", 0.6732, 0.5215, 0.6707], ["Ga", 0.1685, 0.2061, 0.8801], ["O", 0.438, 0.8852, 0.5106], ["Ga", 0.7469, 0.7895, 0.4734], ["O", 0.9812, 0.9755, 0.0394], ["O", 0.9902, 0.1031, 0.6116], ["O", 0.2134, 0.5775, 0.0078], ["Ga", 0.7419, 0.9022, 0.763], ["O", 0.5782, 0.7946, 0.0999], ["Ga", 0.2279, 0.9538, 0.7818], ["O", 0.4004, 0.1273, 0.6031], ["Ga", 0.7343, 0.0656, 0.3464], ["Ga", 0.6976, 0.3274, 0.4032], ["O", 0.4479, 0.6572, 0.2871], ["O", 0.3917, 0.3364, 0.7472], ["O", 0.6022, 0.4497, 0.357], ["O", 0.8025, 0.3393, 0.1493], ["O", 0.2618, 0.318, 0.5129], ["O", 0.8121, 0.4396, 0.391], ["O", 0.4192, 0.8987, 0.2557], ["O", 0.4238, 0.7634, 0.9369], ["O", 0.845, 0.1642, 0.414], ["O", 0.0394, 0.8041, 0.4388], ["O", 0.2255, 0.5081, 0.6114], ["O", 0.3024, 0.6598, 0.8117], ["O", 0.6561, 0.939, 0.9134], ["Sn", 0.9604, 0.3815, 0.1641], ["Ga", 0.1066, 0.4668, 0.9511], ["O", 0.3895, 0.9267, 0.7524], ["Ga", 0.2151, 0.5401, 0.4549], ["Ga", 0.813, 0.6328, 0.1296], ["Ga", 0.1936, 0.6035, 0.7304], ["O", 0.7808, 0.3001, 0.783], ["O", 0.1926, 0.1354, 0.011], ["O", 0.4905, 0.6824, 0.6758], ["Ga", 0.2657, 0.7251, 0.9589], ["Ga", 0.5183, 0.9155, 0.3786], ["O", 0.827, 0.8159, 0.8652], ["O", 0.7994, 0.7923, 0.0955], ["O", 0.0353, 0.7265, 0.9496], ["O", 0.084, 0.6845, 0.6472], ["O", 0.2137, 0.9087, 0.6179], ["O", 0.9902, 0.1961, 0.1678], ["O", 0.4557, 0.2768, 0.3687], ["O", 0.3738, 0.4232, 0.1024], ["O", 0.6874, 0.3012, 0.5534], ["Ga", 0.9824, 0.5608, 0.6792], ["Ga", 0.3353, 0.3981, 0.6209], ["O", 0.7943, 0.9487, 0.4533], ["O", 0.8655, 0.6058, 0.7654], ["Ga", 0.8866, 0.2915, 0.9038], ["O", 0.4858, 0.5054, 0.8815], ["Ga", 0.4816, 0.8363, 0.6544], ["O", 0.9775, 0.8323, 0.2348], ["Ga", 0.081, 0.0883, 0.0974], ["Ga", 0.4362, 0.1331, 0.0481], ["Ga", 0.0495, 0.8781, 0.9327], ["Ga", 0.8995, 0.6789, 0.9017], ["O", 0.0242, 0.047, 0.3868], ["O", 0.0778, 0.5227, 0.8018], ["O", 0.6395, 0.8249, 0.3474], ["O", 0.9352, 0.5641, 0.2059], ["O", 0.0554, 0.5476, 0.4345], ["Ga", 0.5176, 0.9723, 0.8467], ["O", 0.5536, 0.1275, 0.8067], ["Sn", 0.248, 0.5121, 0.168], ["O", 0.0086, 0.2039, 0.8455], ["Ga", 0.7202, 0.5657, 0.3707], ["Ga", 0.4355, 0.8511, 0.0687], ["O", 0.5783, 0.1756, 0.1116]]}, "structure_after_r2scan": {"lattice_angstrom": [[11.893, -0.119, 0.089], [-0.119, 11.733, -0.052], [0.089, -0.052, 11.714]], "sites_fractional": [["Ga", 0.58, 0.719, 0.2339], ["O", 0.5747, 0.0558, 0.3649], ["O", 0.806, 0.0495, 0.7585], ["O", 0.4073, 0.2319, 0.9332], ["Ga", 0.7599, 0.3877, 0.6546], ["O", 0.3173, 0.0683, 0.4201], ["O", 0.1682, 0.6439, 0.2566], ["Ga", 0.3014, 0.0141, 0.271], ["O", 0.7842, 0.1852, 0.9673], ["Sn", 0.9952, 0.6794, 0.3248], ["Ga", 0.1549, 0.7863, 0.5381], ["O", 0.2104, 0.8647, 0.913], ["O", 0.6397, 0.6518, 0.4798], ["Ga", 0.5263, 0.1758, 0.2658], ["O", 0.0617, 0.9661, 0.807], ["Ga", 0.4099, 0.184, 0.762], ["O", 0.6359, 0.7021, 0.8541], ["O", 0.8069, 0.589, 0.9841], ["O", 0.6804, 0.2208, 0.2947], ["O", 0.4381, 0.9907, 0.9896], ["O", 0.6891, 0.6119, 0.2208], ["Ga", 0.3377, 0.9935, 0.5599], ["O", 0.1176, 0.4136, 0.1247], ["Sn", 0.3073, 0.7493, 0.2902], ["O", 0.4427, 0.4746, 0.5314], ["Ga", 0.8763, 0.9177, 0.1467], ["O", 0.7923, 0.044, 0.1989], ["O", 0.2274, 0.8824, 0.354], ["Ga", 0.9079, 0.039, 0.5004], ["O", 0.262, 0.6935, 0.4631], ["Ga", 0.964, 0.0729, 0.7569], ["Ga", 0.3643, 0.2068, 0.4745], ["O", 0.1599, 0.0147, 0.2078], ["Ga", 0.6903, 0.8026, 0.9755], ["Ga", 0.9683, 0.1819, 0.3222], ["O", 0.5974, 0.9192, 0.7059], ["Ga", 0.4809, 0.6516, 0.8428], ["Ga", 0.555, 0.5687, 0.5806], ["O", 0.2973, 0.475, 0.3356], ["O", 0.3062, 0.7737, 0.1139], ["Ga", 0.0813, 0.9202, 0.3178], ["Ga", 0.4463, 0.4385, 0.3727], ["Ga", 0.7075, 0.1549, 0.8291], ["O", 0.7601, 0.7858, 0.6357], ["O", 0.9646, 0.3985, 0.9808], ["Ga", 0.7256, 0.6602, 0.7304], ["O", 0.3873, 0.1266, 0.1972], ["Ga", 0.7383, 0.1973, 0.1245], ["O", 0.914, 0.438, 0.6057], ["Ga", 0.9476, 0.4301, 0.4501], ["O", 0.2088, 0.3608, 0.8935], ["O", 0.0034, 0.336, 0.3385], ["O", 0.8378, 0.6842, 0.3959], ["O", 0.2584, 0.117, 0.7807], ["Sn", 0.374, 0.3971, 0.9305], ["O", 0.6726, 0.5203, 0.6723], ["Ga", 0.166, 0.2064, 0.8753], ["O", 0.4404, 0.881, 0.5116], ["Ga", 0.7433, 0.79, 0.473], ["O", 0.985, 0.976, 0.0443], ["O", 0.9959, 0.0847, 0.6096], ["O", 0.2106, 0.579, 0.0093], ["Ga", 0.7414, 0.9011, 0.7623], ["O", 0.5765, 0.7936, 0.0974], ["Ga", 0.2281, 0.9553, 0.7816], ["O", 0.4111, 0.1293, 0.6069], ["Ga", 0.7324, 0.0673, 0.3492], ["Ga", 0.6905, 0.3314, 0.405], ["O", 0.4449, 0.6549, 0.2844], ["O", 0.39, 0.3409, 0.7474], ["O", 0.5984, 0.4523, 0.3583], ["O", 0.8023, 0.3398, 0.1497], ["O", 0.262, 0.3064, 0.5176], ["O", 0.807, 0.4432, 0.3938], ["O", 0.4195, 0.8974, 0.255], ["O", 0.4261, 0.7702, 0.9285], ["O", 0.8434, 0.1636, 0.4199], ["O", 0.0396, 0.8059, 0.439], ["O", 0.2226, 0.5061, 0.6064], ["O", 0.3053, 0.6478, 0.8132], ["O", 0.6555, 0.9424, 0.913], ["Sn", 0.9588, 0.3825, 0.1637], ["Ga", 0.1061, 0.4679, 0.9494], ["O", 0.3891, 0.9288, 0.7469], ["Ga", 0.2097, 0.5442, 0.452], ["Ga", 0.8125, 0.6321, 0.128], ["Ga", 0.1945, 0.6029, 0.7277], ["O", 0.782, 0.2987, 0.7827], ["O", 0.191, 0.1398, 0.0076], ["O", 0.4925, 0.6787, 0.6782], ["Ga", 0.2692, 0.7244, 0.9558], ["Ga", 0.5179, 0.9133, 0.3772], ["O", 0.8263, 0.8201, 0.8675], ["O", 0.797, 0.7929, 0.0976], ["O", 0.0312, 0.7274, 0.9527], ["O", 0.0877, 0.6852, 0.6476], ["O", 0.2153, 0.9102, 0.6183], ["O", 0.9882, 0.1978, 0.1669], ["O", 0.4573, 0.2777, 0.3689], ["O", 0.3687, 0.4242, 0.1012], ["O", 0.682, 0.3026, 0.5552], ["Ga", 0.9837, 0.5611, 0.6804], ["Ga", 0.3303, 0.3971, 0.6201], ["O", 0.7881, 0.9479, 0.453], ["O", 0.867, 0.6118, 0.7622], ["Ga", 0.8884, 0.2896, 0.9009], ["O", 0.4891, 0.5073, 0.8904], ["Ga", 0.4823, 0.8318, 0.6545], ["O", 0.9791, 0.8313, 0.2327], ["Ga", 0.0835, 0.0924, 0.1], ["Ga", 0.4405, 0.1361, 0.0477], ["Ga", 0.0536, 0.8783, 0.9372], ["Ga", 0.8971, 0.6829, 0.9012], ["O", 0.0155, 0.0458, 0.3795], ["O", 0.0774, 0.5222, 0.8002], ["O", 0.6361, 0.8221, 0.3457], ["O", 0.9326, 0.5651, 0.2054], ["O", 0.0508, 0.5509, 0.4347], ["Ga", 0.5177, 0.9717, 0.8453], ["O", 0.5559, 0.1281, 0.8076], ["Sn", 0.2453, 0.5117, 0.1681], ["O", 0.0088, 0.2039, 0.8397], ["Ga", 0.7181, 0.568, 0.3689], ["Ga", 0.4377, 0.8522, 0.0669], ["O", 0.5813, 0.1763, 0.1114]]}, "run_times": ["r²SCAN and HSE06 on the channel's crystal in our DFT code (4 atoms): 11 s on 16 vCPUs (Intel Xeon).", "melt, quench and vibrations of the glass with PET-MAD, 6 runs (125 atoms): 1,411 to 2,891 s each on 4 vCPUs (AMD EPYC, Intel Xeon).", "r²SCAN relaxation of the glass in our DFT code, 6 runs (125 atoms): 175 to 700 s each on 16 vCPUs (Intel Xeon).", "levels of the glass in our DFT code, once with HSE06 and twice with dielectric-dependent PBE0, 6 runs (125 atoms): 685 to 1,066 s each on 16 vCPUs (Intel Xeon).", "melt and quench of the insulator on the channel with PET-MAD, 10 runs (307 atoms): 1,466 to 2,590 s each on 16 vCPUs (AMD EPYC).", "r²SCAN relaxation of the stack in our DFT code, 10 runs (397 atoms): 302 to 937 s each on 16 vCPUs (AMD EPYC, Intel Xeon)."]}